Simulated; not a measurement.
{"formula": "Ca2Cr2O5", "space_group": "Ima2", "property": "effective masses", "method": {"name": "r²SCAN+U without spin–orbit coupling or phonons, as the bare bands' conductivity masses, averaged over each edge's carriers at 300 K", "program": "The DFT code and BoltzTraP2 26.3.1", "known_error": "We have no test on magnets, whose masses depend strongly on the functional and the U."}, "notes": ["A carrier's mass is the harmonic mean over directions.", "The distance to the next band is the least at one k-point, among the states within 0.1 eV of the edge.", "The moments are held in their order, which a real crystal may have lost at 300 K. Another order, even of nearly the same energy, can halve or double a heavy mass.", "Values are capped at 50 mₑ. A heavier mass is only rough, and the interpolation's noise can make it far too light.", "These masses can depend strongly on the U, and with the same U two codes differed by a quarter in one of our tests. Real carriers in such a crystal may hop as small polarons, which are left out.", "The remaining notes are on the crystal's structure and ground state.", "In our tests on oxides, the gap in r²SCAN with a U missed measured ones by 0.5 eV on average, and was about as often too wide as too narrow.", "r²SCAN+U can choose the wrong magnetic order, or give one to a crystal that really has none."], "caution": "Some of these results are doubtful; see the notes after them.", "values": {"electron_mass_mₑ": 2.7, "electron_masses_by_direction_mₑ": {"along c": 1.0, "along a": 8.0, "along b": "over 50"}, "electron_density_of_states_mass_mₑ": 5.5, "effective_density_of_conduction_states_at_300_K_per_cm3": 3.2e+20, "distance_to_the_next_conduction_band_of_its_spin_eV": 0.0, "hole_mass_mₑ": 2.4, "hole_masses_by_direction_mₑ": {"along a": 1.2, "along c": 4.1, "along b": 5.1}, "hole_density_of_states_mass_mₑ": 7.0, "effective_density_of_valence_states_at_300_K_per_cm3": 4.7e+20, "distance_to_the_next_valence_band_of_its_spin_eV": 0.0}, "structure": {"cell": {"a": 14.945, "b": 5.521, "c": 5.341}, "sites": [["Ca", "8c", 0.1039, 0.0213, 0], ["Cr", "4a", 0, 0, 0.4953], ["Cr", "4b", 0.25, 0.5663, 0.0489], ["O", "4b", 0.25, 0.6197, 0.4026], ["O", "8c", 0.013, 0.7483, 0.2466], ["O", "8c", 0.1357, 0.0576, 0.4856]], "relaxed_in": "r²SCAN+U (U = 1 eV on Cr)", "starting_structure": "a calculated one from the Materials Project"}, "ground_state": {"method": "r²SCAN+U", "program": "dft", "energy_above_hull_meV_per_atom": 157, "magnetic_order": "antiferromagnetic"}, "notes_on_the_results": {"notes": ["Electrons: 1.04 mₑ along c, 8.02 along a and 160 along b, with a harmonic mean of 2.75. Their density-of-states mass, with all bands and valleys, is 5.51 mₑ. At the edge's own wavevector, the next band of its spin lies 0.07 eV higher. Among the states within 0.1 eV of the edge, that vertical distance falls to zero.", "The gap of these bands, 1.10 eV, is well under HSE06's, 2.46, but HSE06 can overstate the gaps of such compounds, so either may be the nearer.", "The magnetic cell is twice as large as the crystal's primitive cell. That folds the bands, so the next band can be the same one, brought from another wavevector."]}, "run_times": {"this_property": ["r²SCAN+U single point with band energies, 5 runs (36 atoms, 100 k-points, spin-polarised): from 65 s (bands at 33 k-points) to 5.2 min (bands at 320 k-points) on 16 vCPUs (AMD EPYC), summing to 18 min.", "BoltzTraP2, band interpolation and Boltzmann transport (36 atoms, 20 bands, 435 irreducible k-points): 5 s on 4 vCPUs (AMD EPYC).", "Together these used 4.8 vCPU-hours."]}}